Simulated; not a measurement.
{"formula": "Ca3CuAu6Ge4", "space_group": "Imm2", "property": "relaxed structure and formation energy", "method": {"name": "r²SCAN", "program": "dft", "known_error": "On alloys and other crystals with few anions or none in our tests, it missed measured formation enthalpies by 0.05 eV per atom and volumes by 1.5% on average. Its competing phases and elements may have used any of our builds. Put on one zero, their energies agreed within 0.13 meV per atom in nine of ten, but about one magnetic run in fifty ended in another state."}, "notes": ["A learned potential took the relaxation's first steps, and DFT finished it. No distortion of lower symmetry was looked for, except any that an order of spins or orbitals brings, so the crystal may be unstable against one.", "The values with spin–orbit coupling rest on a further run, with no atom moved. All the others leave it out.", "The hull is built from a list of measured and predicted phases of these elements, in the same method. Most of those were relaxed by a learned potential and then loosely by DFT, which in a few left the potential's cell as it was.", "In our tests the cohesive energies of 22 transition metals missed by 0.4 eV per atom on average, and a compound carries its elements' errors in proportion.", "The states at the Fermi level are averaged over about 0.1 eV.", "A label such as Ca1 counts that element's sites, in the structure's order.", "The formation energy is relative to fcc Ca, fcc Cu, fcc Au and diamond Ge.", "Our list of phases has no other structure of this formula, so none was compared."], "structure": {"cell": {"a": 4.438, "b": 13.178, "c": 9.333}, "sites": [["Ca", "2a", 0, 0, 0], ["Ca", "4d", 0, 0.2974, 0.0014], ["Cu", "2a", 0, 0, 0.5102], ["Au", "2b", 0, 0.5, 0.164], ["Au", "2b", 0, 0.5, 0.8467], ["Au", "4d", 0, 0.1269, 0.271], ["Au", "4d", 0, 0.3487, 0.3801], ["Ge", "4d", 0, 0.1337, 0.7205], ["Ge", "4d", 0, 0.3266, 0.6517]], "relaxed_in": "r²SCAN", "before_relaxation": {"source": "a calculated one, made by putting other elements into a structure from the Materials Project or the Crystallography Open Database and relaxing it with the learned potential PET-OMat", "space_group": "Imm2", "cell": {"a": 4.507, "b": 13.167, "c": 9.456}, "sites": [["Ca", "2a", 0, 0, 0], ["Ca", "4d", 0, 0.296, 0.003], ["Cu", "2a", 0, 0, 0.5121], ["Au", "2b", 0, 0.5, 0.1622], ["Au", "2b", 0, 0.5, 0.8483], ["Au", "4d", 0, 0.1269, 0.2728], ["Au", "4d", 0, 0.3493, 0.3805], ["Ge", "4d", 0, 0.1351, 0.7234], ["Ge", "4d", 0, 0.3291, 0.6525]]}}, "values": {"formation_energy_eV_per_atom": -0.511, "energy_above_hull_meV_per_atom": 22, "cohesive_energy_eV_per_atom": 3.81, "band_gap_eV": 0.0, "states_at_fermi_level_per_eV_per_atom": 0.32, "unenhanced_sommerfeld_coefficient_mJ_per_K2_per_mol_of_atoms": 0.75, "density_g_per_cm3": 10.08, "volume_Å3_per_atom": 19.49, "magnetic_order": "none", "formation_energy_with_spin_orbit_eV_per_atom": -0.521, "band_gap_with_spin_orbit_eV": 0.0, "states_at_fermi_level_with_spin_orbit_per_eV_per_atom": 0.34, "dimensions_of_bonding": 3, "is_polar": true, "nearest_neighbours_Å": {"Au–Ge": 2.55, "Ge–Ge": 2.62, "Cu–Au": 2.64, "Cu–Ge": 2.64, "Ca–Au": 3.03}, "neighbours": {"Ca1": "6 Au (2 at 3.03 and 4 at 3.19 Å) and 6 Ge (2 at 3.15 and 4 at 3.49 Å)", "Ca2": "8 Au at 3.04 to 3.60 Å, 6 Ge at 3.09 to 3.40 Å and 2 Cu at 3.47 Å", "Cu": "2 Ge at 2.64 Å, 6 Au (2 at 2.64, 2 at 2.69 and 2 at 2.79 Å) and 4 Ca at 3.47 Å", "Au1": "2 Cu at 2.64 Å, 3 Au (2 at 2.84 and 1 at 2.96 Å), 4 Ge at 2.88 Å and 2 Ca at 3.07 Å", "Au2": "2 Cu at 2.69 Å, 5 Au (4 at 2.87 and 1 at 2.96 Å), 2 Ge at 2.92 Å and 2 Ca at 3.04 Å", "Au3": "2 Ge at 2.56 Å, 1 Cu at 2.79 Å, 4 Au (2 at 2.87, 1 at 3.10 and 1 at 3.34 Å) and 4 Ca (1 at 3.03, 2 at 3.25 and 1 at 3.37 Å)", "Au4": "3 Ge (1 at 2.55 and 2 at 2.68 Å), 2 Au at 2.84 and 3.10 Å and 5 Ca (2 at 3.15, 2 at 3.19 and 1 at 3.60 Å)", "Ge1": "1 Ge at 2.62 Å, 1 Cu at 2.64 Å, 4 Au (2 at 2.68 and 2 at 2.88 Å) and 4 Ca (3 at 3.15 and 1 at 3.40 Å)", "Ge2": "4 Au (1 at 2.55, 2 at 2.56 and 1 at 2.92 Å), 1 Ge at 2.62 Å and 5 Ca (2 at 3.09, 1 at 3.29 and 2 at 3.49 Å)"}, "shortest_distances_of_other_pairs_Å": {"Ca–Ca": 3.92}, "lowest_mixture_of_other_formulas": [{"formula": "Ca3Au9Ge2", "space_group": "Pnnm", "share_of_atoms": 0.444, "formation_energy_eV_per_atom": -0.557, "structure_is_from": "the Materials Project"}, {"formula": "CaAuGe", "space_group": "Pnma", "share_of_atoms": 0.357, "formation_energy_eV_per_atom": -0.788, "structure_is_from": "the Materials Project"}, {"formula": "Ge", "share_of_atoms": 0.103}, {"formula": "Cu3Au", "space_group": "Pm-3m", "share_of_atoms": 0.095, "formation_energy_eV_per_atom": -0.041, "structure_is_from": "the Materials Project"}], "energy_above_that_mixture_meV_per_atom": 22}, "notes_on_the_results": {"notes": ["No lower state came from starting with parallel spins."]}, "run_times": {"relaxation_and_ground_state": ["The learned potential PET-MAD, first guess at the structure, which DFT may not use (14 atoms): 17 s on 4 vCPUs (AMD EPYC).", "r²SCAN single point, 5 runs (14 atoms): from 17 s (45 k-points, spin-polarised) to 54 s (135 k-points, spin-polarised, light settings) on 4 vCPUs, summing to 3.2 min.", "r²SCAN relaxation (14 atoms, 135 k-points, 6 steps): 69 s on 4 vCPUs (Intel Xeon 6975P-C).", "r²SCAN single point with band energies (14 atoms, 189 k-points, bands at 135 k-points): 2.5 min on 4 vCPUs (Intel Xeon Platinum 8259CL).", "r²SCAN single point with density of states (14 atoms, 135 k-points, 1,080-point k-mesh for the density of states): 3.8 min on 4 vCPUs (Intel Xeon Platinum 8175M).", "r²SCAN+SOC single point with density of states (14 atoms, 135 k-points, 1,080-point k-mesh for the density of states): 88 s on 16 vCPUs (AMD EPYC).", "Together these used 67 vCPU-minutes."]}}